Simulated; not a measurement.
{"formula": "InAlVCl6", "space_group": "P-31c", "property": "relaxed structure and formation energy", "method": {"name": "r²SCAN+U+rVV10 (U = 1 eV on V)", "program": "dft", "known_error": "On oxides and halides with a U in our tests, it missed measured formation enthalpies by 0.03 eV per atom and volumes by 2% on average. Its competing phases and elements may have used any of our builds. Put on one zero, their energies agreed within 0.13 meV per atom in nine of ten, but about one magnetic run in fifty ended in another state."}, "notes": ["A learned potential took the relaxation's first steps, and DFT finished it. No distortion of lower symmetry was looked for, except any that an order of spins or orbitals brings, so the crystal may be unstable against one.", "The hull is built from a list of measured and predicted phases of these elements, in the same method. Most of those were relaxed by a learned potential and then loosely by DFT, which in a few left the potential's cell as it was.", "The energies of the metals with a U, and of O₂, F₂ and Cl₂, each have a shift that is fitted to measured formation enthalpies.", "The formation energy is relative to fcc In, fcc Al, V's fitted energy and Cl₂'s fitted energy.", "Our list of phases has no other structure of this formula, so none was compared.", "Its gap is called direct or indirect in the zone of the magnetic cell, which is twice as large as the crystal's primitive cell and folds its bands.", "In our tests on five chlorides and bromides, the gap in r²SCAN with a U was up to 1.5 eV too narrow.", "r²SCAN+U+rVV10 can choose the wrong magnetic order, or give one to a crystal that really has none."], "values": {"formation_energy_eV_per_atom": -1.512, "energy_above_hull_meV_per_atom": 52, "band_gap_eV": 2.96, "gap_is_direct": false, "least_direct_gap_eV": 2.98, "density_g_per_cm3": 2.85, "volume_Å3_per_atom": 26.29, "magnetic_order": "antiferromagnetic", "kind_of_order_is_decided_in_this_method": true, "net_moment_μB_per_formula_unit": 0.0, "dimensions_of_bonding": 3, "is_polar": false, "nearest_neighbours_Å": {"Al–Cl": 2.33, "V–Cl": 2.48, "In–Cl": 3.14}, "neighbours": {"In": "6 Cl at 3.14 Å [InCl₆ octahedron, angles 78 to 102°]", "Al": "6 Cl at 2.33 Å [AlCl₆ octahedron, angles 86 to 94°]", "V": "6 Cl at 2.48 Å [VCl₆ octahedron, angles 80 to 95°]", "Cl": "1 Al at 2.33 Å, 1 V at 2.48 Å (Al–Cl–V 97°) and 1 In at 3.14 Å"}, "shortest_distances_of_other_pairs_Å": {"Al–V": 3.6}, "lowest_mixture_of_other_formulas": [{"formula": "InAlCl4", "space_group": "P2_1/c", "share_of_atoms": 0.667, "formation_energy_eV_per_atom": -1.535, "structure_is_by_analogy": true}, {"formula": "VCl2", "space_group": "P-3m1", "share_of_atoms": 0.333, "formation_energy_eV_per_atom": -1.623, "structure_is_from": "the Materials Project"}], "energy_above_that_mixture_meV_per_atom": 52}, "structure": {"cell": {"a": 6.244, "c": 14.018}, "sites": [["In", "2b", 0, 0, 0], ["Al", "2c", "1/3", "2/3", 0.25], ["V", "2d", "2/3", "1/3", 0.25], ["Cl", "12i", 0.018, 0.3735, 0.1537]], "relaxed_in": "r²SCAN+U+rVV10 (U = 1 eV on V)", "before_relaxation": {"source": "a calculated one from the Alexandria database", "space_group": "P-31c", "cell": {"a": 6.313, "c": 14.281}, "sites": [["In", "2b", 0, 0, 0], ["Al", "2c", "1/3", "2/3", 0.25], ["V", "2d", "2/3", "1/3", 0.25], ["Cl", "12i", 0.0146, 0.3763, 0.1553]]}}, "notes_on_the_results": {"notes": ["Through its 6 Cl, In shares corners with 6 Al and 6 V. Through its 6 Cl, Al shares edges with 3 V, and corners with 6 In. Through its 6 Cl, V shares edges with 3 Al, and corners with 6 In.", "Occupations of the d shells' natural orbitals, out of 1 for each spin, with U = 1 eV on V: V, majority 0.99 × 2, 0.98, 0.16 × 2 and minority 0.13 × 2, 0.03 × 3."]}, "run_times": {"relaxation_and_ground_state": ["The learned potential PET-OMat, first guess at the structure, which DFT may not use (18 atoms): 7 s on 4 vCPUs (Intel Xeon).", "r²SCAN+U+rVV10 single point, 3 runs (18 atoms, 32 k-points, spin-polarised): from 28 s (light settings) to 45 s on 4 vCPUs (Intel Xeon), summing to 1.8 min.", "r²SCAN+U+rVV10 single point, 4 runs (36 atoms, 16 k-points, spin-polarised, light settings): 9 to 20 s each on 16 vCPUs (Intel Xeon), summing to 60 s.", "r²SCAN+U+rVV10 relaxation, 3 runs (spin-polarised): from 16 s (18 atoms, 32 k-points, 7 steps) to 47 s (36 atoms, 54 k-points, 2 steps) on 16 vCPUs (Intel Xeon), summing to 79 s.", "r²SCAN+U+rVV10 single point (18 atoms, 32 k-points, light settings): 36 s on 4 vCPUs (Intel Xeon).", "r²SCAN+U+rVV10 single point with band energies, 3 runs (36 atoms, 54 k-points, spin-polarised): from 80 s (bands at 47 k-points) to 2.0 min (bands at 28 k-points) on 16 vCPUs (Intel Xeon), summing to 4.7 min.", "Together these used 2.0 vCPU-hours."]}}